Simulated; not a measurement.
{"step": "SiHCl3* → SiHCl2* + Cl*", "covered_by": "CH2CHCH2*, 6 in the cell, or 5.2 a nm²", "face": "NiSi₂(111)", "about": "Part of a network of reactions for the thermal atomic layer deposition of NiSi2 on itself. The slab was cut from the crystal at rev-vdW-DF2's lattice (a = 5.437 Å), and is 10.9 Å thick, with its lowest 50% of atoms held and Si outermost. In rev-vdW-DF2 it had the lowest surface energy of 18 endings of 9 low-index faces that aren't polar, each in its smallest cell, at chemical potentials midway between those of the film's equilibria with its two neighbouring solids. In rev-vdW-DF2's tests of this slab with Cl, CO and an adatom, a finer k-mesh than the energies' moved an energy of adsorption by up to 0.02 eV (2.5%), a wider cell (where the site was the same) by 0.009 eV (1.1%), and more held layers by 0.01 eV (1.2%), where the percentages are of those energies' mean size.", "method": "Plane-wave PAW DFT in our DFT code. rev-vdW-DF2 made the structures and vibrations, from starts that learned potentials proposed, and r²SCAN+rVV10, optB88-vdW and RPBE are single points on those structures. optB88-vdW is close kin to rev-vdW-DF2, so their agreement shows little. RPBE has no dispersion, so it binds large fragments too weakly, to the slab and to each other. A star marks what is adsorbed. Energies are electronic, with no zero-point energy unless they say so. PET-MAD ran with D3 dispersion. The slab is Ni36Si72, with its lowest 54 atoms held, in a cell of 1.15 nm² by 32.5 Å, with a dipole correction. Its k-mesh is 2×2 shifted for structures and 3×3 shifted for energies, which are extrapolated from a Gaussian smearing of 0.2 eV. Each energy had a search for lower electronic states. rev-vdW-DF2's also tested for a magnet, and the other methods have spin only where it found one. In a bond or a structure the slab's atoms are marked (s) and the layer's (l), and z is from the slab's highest atom under the layer alone. Atoms count as bonded within 1.22 times the sum of their covalent radii plus 0.1 Å, and hollows of different stacking aren't told apart. Wavenumbers are with the slab held still, so by the reduced mass the stretch of a bond to one of its atoms is too low, by up to about half where that atom is much the lighter. The layer is held still too, so the stretch of a heavy atom's bond to one of its light atoms can be several times too low. The layer's copies are spectators, and whatever the equation names is added to them. Every structure has that same count, which stay whole on the slab but are arranged anew, and its energy is taken against the layer alone, as its own search arranged it, which needn't be the lowest way. What is added can squeeze the spectators into the rest of a small cell, which can cost more than on a wide face at this coverage. Only a metal atom that is added, bare or in a complex, may bond to spectators, and not if one of its ligands is their like. Any other bond to one counts as another species, and so as another step. Whether such a layer would form, or last at a process's temperature, isn't tested here. Each reactant and product is at its lowest found, in a cell of its own with the whole layer. But SiHCl3* was sought by landing the free molecule, so a lower form may lie behind a barrier. A path may pass through such a form, and the values still count from the given one.", "the_layer_alone_in_rev-vdW-DF2": {"copies_by_their_bonds": {"C to 1 Si": 4, "C to 1 Si (×3)": 2}, "it_rebuilds_the_face": "It moves atoms of the slab by up to about 0.9 Å."}, "search": "The learned potential PET-MAD began 18 scans and 40 guesses with the bonds half made, tried tops in 96 further arrangements of the spectators, and refined the lowest. DFT tried 1 of its lowest paths, and a lower one may exist. Moves between sites, of the spectators too, are taken to be faster than the step.", "known_errors": ["Against 15 barriers of small molecules on Ru, Rh, Ir and NiAl, derived from measurements (three are those of functionals that match molecular beams, one of them RPBE), the mean absolute error was 0.41 eV (46% of the mean size) in rev-vdW-DF2, 0.50 (55%) in r²SCAN+rVV10, 0.35 (39%) in optB88-vdW and 0.16 (18%) in RPBE. On average rev-vdW-DF2 put the 7 from the gas 0.56 eV (77%) too low, the 5 splittings on the surface 0.29 eV (31%) too low and the 3 recombinations 0.28 eV (22%) too high. In rev-vdW-DF2, 29 differences between them of over 0.2 eV (0.87 on average) were 58% off, and 86% had the right sign. So rev-vdW-DF2 missed our pass mark (0.2 eV and 25%, with differences under 50% off and 85% right in sign). RPBE met it. Trends between faces are barely tested. No measured case had a halogen, a precursor or a large ligand, or was on Mo or a silicide.", "That check is of clean faces. Among spectators only two values were checked, water's binding among O on Ru and CO's barrier to burning among O on Rh (with 0.44 of a layer, against the measured 0.5), and the mean absolute error was 0.18 eV (20% of the mean size) in rev-vdW-DF2, 0.33 (37%) in r²SCAN+rVV10, 0.18 (21%) in optB88-vdW and 0.27 (30%) in RPBE. These are too few for a pass.", "A lower arrangement may exist. A fragment that is no step's reactant has seldom had such a start.", "Of 161 random states and tops on covered faces, a search twice as long from another seed found one lower by over 0.1 eV for 29 (18%), by 1.12 eV at most, and only a higher one for 25. It found one for 1 of the 2 that had none.", "In 14 random cases with no spin in the narrower cells, VASP's r²SCAN+rVV10 gave the saddles' heights over their two ends within 0.008 eV of this program's on average (1.0% of their mean size), and 0.04 eV at worst."], "outcome": "The top is a saddle that was converged on DFT's forces, with a negative curvature along its mode. DFT relaxations from its two sides gave the structures before and after it. Those could stop at 0.05 eV/Å, so either may be a shelf and no true minimum.", "top_above_the_reactants_eV": {"covered": {"rev-vdW-DF2": 2.12, "r²SCAN+rVV10": 2.49, "optB88-vdW": 2.04, "RPBE": 2.98, "range": "0.94 eV, 39% of their mean size (0.45 eV without RPBE)"}, "clean": {"rev-vdW-DF2": 0.49, "r²SCAN+rVV10": 0.64, "optB88-vdW": 0.49, "RPBE": 0.87}}, "top_above_the_free_molecule_eV": {"covered": {"rev-vdW-DF2": 1.69, "r²SCAN+rVV10": 1.94, "optB88-vdW": 1.51, "RPBE": 3.16, "range": "1.65 eV, 80% of their mean size (0.43 eV without RPBE)", "signs": "agree"}, "clean": {"rev-vdW-DF2": 0.1, "r²SCAN+rVV10": 0.23, "optB88-vdW": -0.01, "RPBE": 1.1}}, "top_above_the_products_eV": {"covered": {"rev-vdW-DF2": 1.98, "r²SCAN+rVV10": 2.45, "optB88-vdW": 1.89, "RPBE": 1.45, "range": "1.00 eV, 51% of their mean size (0.56 eV without RPBE)"}, "clean": {"rev-vdW-DF2": 1.4, "r²SCAN+rVV10": 1.67, "optB88-vdW": 1.39, "RPBE": 1.61}}, "reaction_energy_eV": {"covered": {"rev-vdW-DF2": 0.14, "r²SCAN+rVV10": 0.04, "optB88-vdW": 0.15, "signs": "agree"}, "clean": {"rev-vdW-DF2": -0.91, "r²SCAN+rVV10": -1.03, "optB88-vdW": -0.9, "RPBE": -0.74}}, "rates": {"about": "By transition-state theory, at kT/h over the highest in free energy of the top and the two sides, with no tunnelling, diffusion or count of equivalent paths. Where two fragments meet, a constant is per site, and is to be multiplied by both coverages. The adsorbate's atoms vibrate harmonically on a rigid slab, with imaginary modes and those under 50 cm⁻¹ raised to that, which understates the entropy of what is loosely bound. They leave out the layer's own vibrations and the entropy of its arrangements.", "°C": [200, 300, 400], "forward": {"rev-vdW-DF2_zero_point_change_to_the_top_eV": -0.05, "rev-vdW-DF2_prefactor_over_the_top_at_300_°C_per_s": "2.7e+12", "log10_rate_constant_per_s": {"rev-vdW-DF2": [-9.6, -5.8, -3.0], "r²SCAN+rVV10": [-13.6, -9.0, -5.8], "optB88-vdW": [-8.8, -5.0, -2.4], "RPBE": [-18.8, -13.3, -9.4], "range": [10.0, 8.3, 7.0], "range_without_RPBE": [4.8, 4.0, 3.4]}}, "backward": {"rev-vdW-DF2_zero_point_change_to_the_top_eV": -0.04, "rev-vdW-DF2_prefactor_over_the_top_at_300_°C_per_s": "4.8e+13", "log10_rate_constant_per_s": {"rev-vdW-DF2": [-7.0, -3.3, -0.8], "r²SCAN+rVV10": [-12.0, -7.5, -4.3], "optB88-vdW": [-6.0, -2.6, -0.1], "RPBE": [-1.4, 1.3, 3.1], "range": [10.6, 8.8, 7.4], "range_without_RPBE": [6.0, 4.9, 4.2]}}, "from_the_gas": {"about": "Of an ideal gas that is trapped at every collision, and then either leaves or takes this step, on 15 sites a nm². It assumes a free way to where the path begins, which may be a ready hole in the layer, so the real chance may be orders of magnitude lower.", "collisions_per_site_and_s_at_10_Pa": [6900.0, 6300.0, 5800.0], "log10_chance_per_collision_if_the_way_in_is_free": {"rev-vdW-DF2": [-21.6, -18.3, -15.9], "r²SCAN+rVV10": [-24.3, -20.5, -17.8], "optB88-vdW": [-19.7, -16.8, -14.6], "RPBE": [-37.3, -31.3, -27.0], "range": [17.6, 14.5, 12.4], "range_without_RPBE": [4.6, 3.7, 3.2]}}}, "in_rev-vdW-DF2": {"apart": {"SiHCl3*": "it lies clear of the slab", "Cl*": "Cl to 1 Si", "SiHCl2*": "Si to 1 Si"}, "along_the_path": {"before": {"eV_against_the_top_on_the_structures_mesh": -2.04, "parting_Si2–Cl4_Å": 2.04, "bonded": "it lies clear of the slab"}, "top": {"eV_against_the_top_on_the_structures_mesh": 0.0, "parting_Si2–Cl4_Å": 2.61, "bonded": "Cl to 1 Si"}, "after": {"eV_against_the_top_on_the_structures_mesh": -0.26, "parting_Si2–Cl4_Å": 3.76, "bonded": "Cl to 1 Ni and 1 Si"}}, "at_the_top": {"bonds_to_the_slab_Å": {"Cl4–Si(s)": [2.29]}, "own_bonds_Å": {"Cl1–Si2": 2.07, "Si2–H3": 1.5, "Si2–Cl4": 2.61, "Si2–Cl5": 2.09}, "bader_charge_e": -0.54, "bader_charges_e": {"Cl1": -0.72, "Si2": 2.13, "H3": -0.6, "Cl4": -0.62, "Cl5": -0.72}, "work_function_eV": {"the_layer_alone": 3.99, "with_it": 4.35}, "wavenumbers_cm-1": "119i 29 46 51 60 70 117 162 174 262 454 516 637 717 2106", "to_the_nearest_spectators_Å": ["Cl4–H(l) 2.35", "Cl4–H(l) 2.59", "H3–C(l) 2.68"], "structure_Å": "Cl1 0.00 0.00 4.73; Si2 1.65 -0.70 3.69; H3 2.81 0.15 4.10; Cl4 1.29 -0.13 1.17; Cl5 2.06 -2.62 4.42; Si(s) 3.00 -0.83 -0.17; H(l) -0.91 0.35 1.84; H(l) 1.76 2.11 2.38; C(l) 4.85 1.76 3.41"}}, "notes": ["The two faces' tops are bound in unlike ways, so their difference includes a change of path.", "In RPBE the reactant lies above the free molecule at this structure, so barriers and rates from that state mean little there."], "doubts": ["Some of these results are doubtful; see the notes after them."], "notes_on_the_results": {"doubts": ["SiHCl3*, with the layer, moves an atom of the slab by about 1.05 Å, so it doesn't simply lie on the face as that was cut.", "Cl*, with the layer, moves an atom of the slab by about 1.21 Å, so it doesn't simply lie on the face as that was cut.", "SiHCl2*, with the layer, moves an atom of the slab by about 1.12 Å, so it doesn't simply lie on the face as that was cut.", "The top, with the layer, moves an atom of the slab by about 0.94 Å, so it doesn't simply lie on the face as that was cut.", "Past the top one product has yet to bond to the surface. DFT didn't follow the rest of the way, so the barrier may be too low."]}, "run_times": ["a search for a fragment's layers with the learned potential PET-MAD (196 atoms): 9,263 s on 16 vCPUs (AMD EPYC).", "anneals by molecular dynamics, and relaxations with a learned potential, and not DFT (156 atoms): 119 s on one shared H100.", "relaxations with a learned potential, and not DFT (156 atoms): 1 s on one shared H100.", "rev-vdW-DF2 relaxation of a slab in our DFT code, 5 runs (156 atoms): 159 to 388 s each on 16 vCPUs (AMD EPYC, Intel Xeon).", "rev-vdW-DF2 single point on a slab in our DFT code, with a search for lower electronic states, 4 runs (156 to 161 atoms): 42 to 483 s each on 16 vCPUs (AMD EPYC).", "a search for a fragment's poses with the learned potential PET-MAD (113 atoms): 843 s on 16 vCPUs (Intel Xeon).", "a search for a step's saddles with the learned potential PET-MAD, 2 runs (113 to 161 atoms): 2,363 to 7,023 s each on 16 vCPUs (AMD EPYC).", "a search for a fragment's poses among spectators with the learned potential PET-MAD (161 atoms): 2,770 s on 16 vCPUs (Intel Xeon).", "rev-vdW-DF2 search for a saddle and its ends in our DFT code, with the learned potential PET-MAD choosing the steps (161 atoms): 1,672 s on 16 vCPUs (Intel Xeon).", "r²SCAN+rVV10 single point on a slab in our DFT code, with a search for lower electronic states, 2 runs (156 to 161 atoms): 357 to 789 s each on 16 vCPUs (Intel Xeon).", "optB88-vdW single point on a slab in our DFT code, with a search for lower electronic states, 2 runs (156 to 161 atoms): 112 to 231 s each on 16 vCPUs (Intel Xeon).", "RPBE single point on a slab in our DFT code, with a search for lower electronic states, 2 runs (156 to 161 atoms): 55 to 71 s each on 16 vCPUs (AMD EPYC).", "rev-vdW-DF2 force constants of an adsorbate by finite differences in our DFT code (161 atoms): 682 s on 16 vCPUs (AMD EPYC)."]}